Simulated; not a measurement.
{"formula": "PtV2Se6", "space_group": "C2/m", "property": "one free layer's structure and bands, and the energy to peel it off the crystal", "method": {"name": "r²SCAN+rVV10", "program": "dft", "known_error": "In our tests its exfoliation energies lay within the wide scatter of measurements for three crystals and 35% under the one measurement for a fourth, and of gapless layers only graphene has been compared, whose work function it put 0.3 eV too low."}, "notes": ["The layer's values leave out spin–orbit coupling.", "The shortest contact between the crystal's layers is Se–Se.", "The layer was relaxed with about 14 Å of vacuum between its images, keeping its symmetry, and wasn't tested for distortions or unstable vibrations. Its cell is converged to about 0.3% by its stress, with any steps made between relaxations in fixed cells.", "The space group and the ground state are the bulk crystal's, as are the sizes of the errors in the later notes, though their warnings about the method hold for the layer too."], "caution": "Some of these results are doubtful; see the notes after them.", "values": {"exfoliation_energy_meV_per_Å2": 25.1, "exfoliation_energy_meV_per_atom": 83, "layer_band_gap_eV": 0.0, "layer_states_at_fermi_level_per_eV_per_atom": 0.19, "layer_band_overlap_eV": 0.57, "layer_work_function_eV": 5.17, "layer_magnetic_order": "none", "layer_thickness_between_outermost_nuclei_Å": 3.77, "layer_strain_when_freed_percent": {"least": -0.5, "greatest": -0.3}, "layer_spacing_in_the_crystal_Å": 6.11, "shortest_contact_between_layers_Å": 3.51}, "structure": {"free_layer": {"layer_group_in_its_standard_setting": "c2/m11", "cell": {"a": 3.199, "b": 9.409, "gamma": 99.79}, "columns": ["element", "x", "y", "height_Å"], "atoms": [["Pt", 0.0, 0.0, 0.0], ["V", 0.3512, 0.7024, -0.383], ["V", 0.6488, 0.2976, 0.383], ["Se", 0.9161, 0.8323, -1.883], ["Se", 0.1082, 0.2165, -1.388], ["Se", 0.7588, 0.5175, -1.288], ["Se", 0.2412, 0.4825, 1.288], ["Se", 0.8918, 0.7835, 1.388], ["Se", 0.0839, 0.1677, 1.883]], "relaxed_in": "r²SCAN+rVV10"}, "bulk_crystal": {"cell": {"a": 12.434, "b": 3.208, "c": 10.193, "beta": 116.08}, "sites": [["Pt", "2a", 0, 0, 0], ["V", "4i", 0.3239, 0, 0.7088], ["Se", "4i", 0.0087, 0, 0.2446], ["Se", "4i", 0.2183, 0, 0.1319], ["Se", "4i", 0.3338, 0, 0.4564]], "relaxed_in": "r²SCAN+rVV10", "starting_structure": "a calculated one from the Alexandria database"}}, "ground_state": {"method": "r²SCAN+rVV10", "program": "dft", "energy_above_hull_meV_per_atom": 89, "magnetic_order": "none"}, "notes_on_the_results": {"notes": ["The layer's bands overlap only slightly, and the method makes gaps too narrow, so the real layer may have one."]}, "run_times": {"this_property": ["r²SCAN+rVV10 single point, 15 runs (9 atoms): from 14 s (102 k-points, cell with vacuum) to 67 s (1,122 k-points) on 16 vCPUs, summing to 12 min.", "r²SCAN+rVV10 relaxation in a fixed cell, 4 runs (9 atoms, 102 k-points, cell with vacuum): from 26 s (4 steps) to 38 s (5 steps) on 16 vCPUs (Intel Xeon), summing to 1.9 min.", "r²SCAN+rVV10 single point with band energies, 2 runs (9 atoms, 102 k-points, cell with vacuum): 20 s (bands at 24 k-points) and 22 s (bands at 114 k-points) on 16 vCPUs (Intel Xeon).", "Together these used 3.9 vCPU-hours."]}}